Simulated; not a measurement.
{"formula": "Mg2NiRh5B2", "space_group": "P4/mbm", "property": "magnetic moments under pressure", "method": {"name": "r²SCAN, from cells of slightly less and more volume with the shape and atoms relaxed, at 0 K", "program": "dft", "known_error": "In our tests of r²SCAN on three strongly magnetic metals, the net moment's fall with pressure was within 12% of the measured one in two of them, but three times too small in YFe₂, and in 29 crystals whose d ln m/d ln V was 1 or more, another meta-GGA found no magnetic order in half, and typically differed by a factor of two in the rest."}, "notes": ["The remaining notes are on the crystal's structure and ground state.", "r²SCAN can give a metal moments that are too large, or that the real one lacks, and can choose the wrong order."], "caution": "Some of these results are doubtful; see the notes after them.", "values": {"log_moment_slope_with_log_volume": 0.9, "hydrostatic_bulk_modulus_GPa": 199}, "structure": {"cell": {"a": 9.284, "c": 2.889}, "sites": [["Mg", "4g", 0.1763, 0.6763, 0], ["Ni", "2a", 0, 0, 0], ["Rh", "2c", 0, 0.5, 0.5], ["Rh", "8j", 0.0708, 0.2142, 0.5], ["B", "4g", 0.3728, 0.8728, 0]], "relaxed_in": "r²SCAN", "starting_structure": "a calculated one from the Materials Cloud three-dimensional crystals database, as copied in the data set Massive Atomic Diversity"}, "ground_state": {"method": "r²SCAN", "program": "dft", "energy_above_hull_meV_per_atom": 0, "magnetic_order": "ferromagnetic"}, "notes_on_the_results": {"notes": ["With 2% less and more volume (steps of 0.02 in ln V), and the shape and atoms relaxed, in the same magnetic order, the pressure changes by +4.17 and −3.77 GPa, which is a bulk modulus of 199 GPa. Each 1% of volume changes a by 0.36% and c by 0.27%.", "The integral of the spin density's size, which is 0.19 μB per atom, changes by −1.85% when squeezed and by +1.75% when stretched, so d ln m/d ln V is 0.90. The net moment changes by −0.016 and +0.014 μB per formula unit.", "Its elastic constants didn't settle whether the structure is mechanically stable, and these results are for it with its symmetry kept."]}, "run_times": {"this_property": ["r²SCAN relaxation in a fixed cell, 5 runs (20 atoms, 352 k-points, spin-polarised): from 38 s (2 steps) to 58 s (1 step) on 16 vCPUs (AMD EPYC), summing to 4.0 min."]}}